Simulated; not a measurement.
{"formula": "Tl3Zn2F7", "space_group": "I4/mmm", "property": "refractive index and optical absorption", "method": {"name": "r²SCAN by independent particles, moved to HSE06's gap, without excitons, local fields, phonons or spin–orbit coupling", "program": "dft", "known_error": "In our tests on 54 crystals with direct gaps over 1.2 eV, it missed the refractive index measured below the gap by 3% on average, while Abbe numbers were about a quarter too high, and absorption near the edge was often only half the measured."}, "notes": ["If p, d or f levels of Tl form a band edge, spin–orbit coupling mixes them, which can brighten a weak or forbidden transition, though not one that parity forbids, and can shrink the spread between polarisations.", "The onsets share the error of HSE06's gap. In our tests on ten halides of Tl or Pb, HSE06 without spin–orbit coupling missed the measured gap by 0.3 eV on average, either way.", "In our tests on five halides of Tl or Pb, HSE06's gap with the coupling was 0.4 to 1.0 eV narrower than the measured one.", "Coordinates of k are in the reciprocal axes of the conventional cell.", "The remaining notes are on the crystal's structure and ground state.", "Without spin–orbit coupling, the gap in r²SCAN of a halide of Tl or Pb is typically about 10% too narrow.", "With spin–orbit coupling a gap in r²SCAN is usually too narrow, so it needn't be nearer the real one than the gap without."], "caution": "Some of these results are doubtful; see the notes after them.", "values": {"refractive_index_at_long_wavelengths": 1.85, "electronic_permittivity": 3.42, "refractive_index_at_589_nm": 1.89, "birefringence_at_long_wavelengths": 0.005, "birefringence_at_589_nm": 0.006, "abbe_number": 28, "onset_of_direct_absorption_at_1_per_μm_eV": 4.84, "onset_above_band_gap_eV": 0.02, "onset_of_direct_absorption_at_10_per_μm_eV": 5.0, "direct_absorption_at_589_nm_per_μm": 0, "efficiency_of_an_ideal_solar_cell_0.5_μm_thick_by_direct_absorption_percent": 0.0}, "structure": {"cell": {"a": 4.109, "c": 22.208}, "sites": [["Tl", "2a", 0, 0, 0], ["Tl", "4e", 0, 0, 0.186], ["Zn", "4e", 0, 0, 0.4071], ["F", "2b", 0, 0, 0.5], ["F", "4e", 0, 0, 0.3175], ["F", "8g", 0, 0.5, 0.0935]], "relaxed_in": "r²SCAN", "starting_structure": "a calculated one, made by putting other elements into a structure from the Materials Project or the Crystallography Open Database and relaxing it with the learned potential PET-OMat"}, "ground_state": {"method": "r²SCAN", "program": "dft", "energy_above_hull_meV_per_atom": 0, "magnetic_order": "none"}, "notes_on_the_results": {"notes": ["Every transition is moved up by 0.66 eV, which makes the least direct gap 4.83 eV, as in HSE06. That is also its band gap, to within 0.02 eV.", "The transition across r²SCAN's least direct gap, at a point near k = (0.47, 0, 0.83), is weak: its Kane energy 2|p|²/m is 0.46 eV, as a mean over polarisations (0.67 across c and 0.05 along c). The first transition at that point whose mean Kane energy is 1 eV or more lies 0.15 eV higher.", "Some polarisation reaches 1 per μm at 4.83 eV, and at 4.94 eV all of them do, a spread of 0.11 eV. By axis, it is first reached at 4.83 eV across c and 4.94 eV along c.", "Up to 12 eV, the mean ε₂, smoothed by 0.1 eV, has peaks of 4.4 at 6.1 eV, 4.0 at 7.3 eV and 5.0 at 9.0 eV.", "Spin–orbit coupling, which is left out, narrows the least direct gap by 0.19 eV, and may move the onsets by as much."]}, "run_times": {"this_property": ["HSE06 single point with band energies (12 atoms, 25 k-points, bands at 6 k-points): 9 s on 16 vCPUs (AMD EPYC).", "r²SCAN single point with independent-particle optics (12 atoms, 100 k-points, 50-point k-mesh for the optics, 96 bands, k·p interpolation between the k-points): 52 s on 4 vCPUs (Intel Xeon).", "r²SCAN single point with independent-particle optics (12 atoms, 100 k-points, 1 k-point for the optics, 23 empty bands): 16 s on 4 vCPUs (Intel Xeon).", "Together these used 6.9 vCPU-minutes."]}}